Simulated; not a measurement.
{"formula": "Sc2Pd4GaAl", "space_group": "P4/mmm", "property": "phonon-limited electrical resistivity", "method": {"name": "An attempt at harmonic phonons and their coupling to the electrons by linear response in r²SCAN, without spin–orbit coupling", "program": "dft", "known_error": "In our tests, several metals that have been made had an imaginary phonon in PBEsol, and of the 48 that didn't, three had one in r²SCAN."}, "values": {"resistivity_300K_microohm_cm": null}, "structure": {"cell": {"a": 4.48, "c": 6.349}, "sites": [["Sc", "1a", 0, 0, 0], ["Sc", "1d", 0.5, 0.5, 0.5], ["Pd", "4i", 0, 0.5, 0.2466], ["Ga", "1b", 0, 0, 0.5], ["Al", "1c", 0.5, 0.5, 0]], "relaxed_in": "r²SCAN", "starting_structure": "a calculated one from the Open Quantum Materials Database"}, "ground_state": {"method": "r²SCAN", "program": "dft", "energy_above_hull_meV_per_atom": 1, "magnetic_order": "none"}, "notes_on_the_results": {"notes": ["No value is given. In r²SCAN it has an imaginary harmonic phonon, of 1.8i meV at q = (0.25, 0.25, 0.5) in the reciprocal axes of the cell that is given, which is small enough to be an error of the meshes or the functional. In that phonon, Pd has 64% of the atoms' mean square displacement and Sc 23%. That displacement is 52% along c and 48% in the plane of a and b. Of the mean square motion between Pd and its nearest neighbours (Ga, Sc and Al), 4% is along the bonds and the rest across them. There were 3 runs, in which the phonons' mesh, the k-points and the Fermi surface's mesh stood for supercells of the following widths. At 13, 38 and 102 Å, some phonons came out imaginary between the calculated wavevectors. At 18, 36 and 107 Å, a calculated phonon was imaginary, at 1.7i meV. At 18, 54 and 107 Å, a calculated phonon was imaginary, at 1.8i meV."]}, "run_times": {"this_property": ["r²SCAN single point, 2 runs (8 atoms): 10 s (72 k-points) and 26 s (720 k-points) on 4 vCPUs (Intel Xeon).", "r²SCAN relaxation (8 atoms, 294 k-points, 4 steps): 23 s on 4 vCPUs (Intel Xeon).", "r²SCAN DFPT electron–phonon coupling with its ground state, Boltzmann resistivity and Eliashberg equations, completed despite an imaginary phonon, 3 runs (8 atoms): from 9.7 min (486 k-points, 18-point q-mesh, 9,216-point fine k- and q-mesh) to 15 min (864 k-points, 32-point q-mesh, 6,912-point fine k- and q-mesh) on 60 vCPUs (Intel Xeon), summing to 36 min.", "Together these used 36 vCPU-hours."]}}